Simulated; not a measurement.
{"formula": "C26H34N2O4", "space_group": "P-1", "property": "orbital make-up of the electronic states", "method": {"name": "r²SCAN+rVV10, with Löwdin's projections of the states", "program": "our DFT code", "known_error": "In our tests on 61 crystals, our DFT code and VASP agreed within 0.05 eV on a centre and 1 point on a share nine times in ten, but another choice of orbitals often changes a share by 10 to 60% of itself, and typically moves a centre by 0.1 eV, or by 0.3 for an early metal's d and 0.7 for a metal's p."}, "notes": ["Our DFT code projects the states on free atoms' orbitals, made orthogonal by Löwdin's method, and our own script averages over energy, so counts and shares are approximate.", "A shell's centre is the mean energy of the middle 80% of its filled states, over all its element's atoms, and its marks are the means around their 10% and 90% points. Its count includes its share of the bonds, so a formally empty shell has one too.", "Energies are from the valence-band top, and states are counted down to −12 eV. A shell may have gaps between its marks, so its centre is a mean and needn't be a level. Weight in a distant band can pull a mark far out, and the centre too.", "The shares of the highest filled and the lowest empty state are means over any states that are degenerate with them. Those within 0.3 eV can differ, since a flatter band nearby can outweigh that state.", "The rest of the states lies in shells that aren't named, such as most elements' outer s, or in no orbital, as between the atoms.", "The remaining notes are on the crystal's structure and ground state.", "In a crystal of molecules, the gap in r²SCAN+rVV10 was typically 35 to 45% narrower than by G₀W₀ in our tests."], "caution": "Some of these results are doubtful; see the notes after them.", "structure": {"cell": {"a": 6.727, "b": 9.079, "c": 9.97, "alpha": 110.03, "beta": 106.65, "gamma": 93.18}, "sites": [["C", "2i", 0.0092, 0.2476, 0.3908], ["C", "2i", 0.0638, 0.4495, 0.1939], ["C", "2i", 0.1065, 0.996, 0.3966], ["C", "2i", 0.1223, 0.5071, 0.7769], ["C", "2i", 0.1621, 0.9036, 0.4989], ["C", "2i", 0.1668, 0.6798, 0.6333], ["C", "2i", 0.1977, 0.3637, 0.2533], ["C", "2i", 0.2036, 0.2935, 0.3641], ["C", "2i", 0.2185, 0.5642, 0.6954], ["C", "2i", 0.2886, 0.9535, 0.0722], ["C", "2i", 0.353, 0.826, 0.1346], ["C", "2i", 0.3901, 0.3497, 0.8177], ["C", "2i", 0.4516, 0.2351, 0.8957], ["H", "2i", 0.0066, 0.0833, 0.7126], ["H", "2i", 0.1077, 0.4953, 0.117], ["H", "2i", 0.1486, 0.9944, 0.0966], ["H", "2i", 0.2107, 0.7953, 0.4368], ["H", "2i", 0.2488, 0.0343, 0.3785], ["H", "2i", 0.2219, 0.7263, 0.0873], ["H", "2i", 0.2528, 0.9077, 0.9497], ["H", "2i", 0.2978, 0.9716, 0.6001], ["H", "2i", 0.2906, 0.7132, 0.5942], ["H", "2i", 0.3375, 0.3511, 0.2195], ["H", "2i", 0.3222, 0.1352, 0.8539], ["H", "2i", 0.36, 0.5202, 0.6806], ["H", "2i", 0.3598, 0.292, 0.6958], ["H", "2i", 0.3843, 0.8725, 0.2568], ["H", "2i", 0.4145, 0.0568, 0.1219], ["H", "2i", 0.4818, 0.2929, 1.0173], ["H", "2i", 0.4817, 0.5485, 0.1372], ["O", "2i", 0.2037, 0.4054, 0.8432], ["O", "2i", 0.3761, 0.2653, 0.4307], ["N", "2i", 0.0177, 0.1374, 0.4597]], "relaxed_in": "r²SCAN+rVV10", "starting_structure": "a measured one from the Crystallography Open Database"}, "values": {"filled_shells": {"C 2p": {"electrons_per_atom": 2.8, "centre_eV": -5.65, "lower_mark_eV": -9.5, "upper_mark_eV": -2.6}, "H 1s": {"electrons_per_atom": 0.7, "centre_eV": -5.75, "lower_mark_eV": -10.1, "upper_mark_eV": -3.2}, "O 2p": {"electrons_per_atom": 4.4, "centre_eV": -4.28, "lower_mark_eV": -8.3, "upper_mark_eV": -1.0}, "N 2p": {"electrons_per_atom": 3.2, "centre_eV": -4.99, "lower_mark_eV": -9.6, "upper_mark_eV": -0.4}}, "shares_within_0.3_eV_of_the_valence_band_top_percent": {"C 2p": 46, "N 2p": 24, "O 2p": 20, "H 1s": 6, "the rest": 3}, "shares_within_0.3_eV_of_the_conduction_band_bottom_percent": {"C 2p": 81, "O 2p": 10, "N 2p": 3, "H 1s": 2, "the rest": 4}, "shares_of_the_highest_filled_state_percent": {"C 2p": 48, "O 2p": 23, "N 2p": 20, "H 1s": 6, "the rest": 2}, "shares_of_the_lowest_empty_state_percent": {"C 2p": 84, "O 2p": 7, "H 1s": 3, "N 2p": 2, "the rest": 4}}, "ground_state": {"method": "r²SCAN+rVV10", "program": "our DFT code", "energy_above_hull_meV_per_atom": 191, "magnetic_order": "none"}, "notes_on_the_results": {"notes": ["What a shell has below the lowest energy that is counted, as in the 2s bands of N, O and F, is left out, so its count can be short. That limit may run through a band here, so the marks and centres of H 1s may depend on it.", "The remaining notes are on the crystal's structure and ground state.", "Its volume ends 6% smaller than in the measured structure from which it began. The calculation leaves out thermal and zero-point expansion."]}, "run_times": {"this_property": ["Our DFT code, r²SCAN+rVV10 single point with density of states (66 atoms, 36 k-points, 441-point k-mesh for the density of states): 2.2 min on 16 vCPUs (AMD EPYC)."]}}